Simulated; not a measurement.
{"formula": "RbPrSe4", "space_group": "P4/nbm", "property": "effective masses", "method": {"name": "r²SCAN+rVV10 without spin–orbit coupling or phonons, as the bare bands' conductivity masses, averaged over each edge's carriers at 300 K", "program": "Our DFT code and BoltzTraP2 26.3.1", "known_error": "We have no test with 4f electrons in the core, and in our tests against HSE06 with spin–orbit coupling, r²SCAN's mean masses were 8% off for the electrons of 12 semiconductors and 13% off for the holes of nine, which were mostly too light."}, "notes": ["A carrier's mass is the harmonic mean over directions.", "The distance to the next band is the least at one k-point, among the states within 0.1 eV of the edge.", "Real 4f levels, which are left out, can lie within the gap, and then take the place of a band edge.", "Coordinates of k are in the reciprocal axes of the conventional cell.", "The remaining notes are on the crystal's structure and ground state.", "Pr is calculated as trivalent, with its 4f electrons held in the core, so their moment and levels are left out. Its PAW file is pslibrary's, regenerated with an added f projector that was set by agreement with VASP."], "caution": "The crystal's structure or ground state is in some doubt; see the notes after the results.", "values": {"electron_mass_mₑ": 0.5, "electron_masses_by_direction_mₑ": {"in the ab plane": 0.35, "along c": 2.9}, "electron_density_of_states_mass_mₑ": 1.9, "effective_density_of_conduction_states_at_300_K_per_cm3": 6.7e+19, "conduction_bottom_at": "near k = (0.28, 0.28, 0.01)", "distance_to_the_next_conduction_band_eV": 0.33, "hole_mass_mₑ": 0.47, "hole_masses_by_direction_mₑ": {"in the ab plane": 0.32, "along c": 46}, "hole_density_of_states_mass_mₑ": 1.0, "effective_density_of_valence_states_at_300_K_per_cm3": 2.7e+19, "valence_top_at": "Γ", "distance_to_the_next_valence_band_eV": 0.66}, "structure": {"origin_choice": 2, "cell": {"a": 6.397, "c": 8.594}, "sites": [["Rb", "2a", 0.25, 0.25, 0], ["Pr", "2b", 0.25, 0.25, 0.5], ["Se", "8m", 0.1175, 0.8825, 0.2909]], "relaxed_in": "r²SCAN+rVV10", "starting_structure": "a calculated one, made by putting other elements into a structure from the Materials Project or the Crystallography Open Database and relaxing it with the learned potential PET-OMat"}, "ground_state": {"method": "r²SCAN+rVV10", "program": "our DFT code", "energy_above_hull_meV_per_atom": 0, "magnetic_order_without_4f_moments": "none"}, "notes_on_the_results": {"notes": ["The remaining notes are on the crystal's structure and ground state.", "At its size, the gap in r²SCAN+rVV10 is typically 20 to 40% too narrow, by our tests, and can be under half the real one."]}, "run_times": {"this_property": ["Our DFT code, r²SCAN+rVV10 single point with band energies, 2 runs (12 atoms, 64 k-points): 17 s (bands at 1 k-point) and 28 s (bands at 24 k-points) on 4 vCPUs (Intel Xeon).", "Our DFT code, r²SCAN+rVV10 single point with band energies, 5 runs (12 atoms, 64 k-points): from 16 s (bands at 241 k-points) to 39 s (bands at 320 k-points) on 16 vCPUs (Intel Xeon), summing to 2.3 min.", "BoltzTraP2, band interpolation and Boltzmann transport (12 atoms, 5 bands, 621 irreducible k-points): 11 s on 4 vCPUs (AMD EPYC).", "Together these used 40 vCPU-minutes."]}}